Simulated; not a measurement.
{"formula": "Ta14NbAl", "space_group": "Cmmm", "property": "Bader charges", "method": {"name": "r²SCAN, with Bader's analysis of the density", "program": "our DFT code", "known_error": "In our tests on over 100 crystals, our DFT code's and VASP's mean charges of an element differed by 0.01 e in the median, and by about 0.3 e at most, in perchlorates, where our DFT code's match a calculation with all the electrons."}, "notes": ["Sites are numbered by element in the order of the structure's list, and are given only where an element's atoms differ by 0.05 e or more.", "A Bader charge is not an oxidation state: in a salt it's usually smaller, and in an alloy it also counts how the atoms share the space.", "Our own script averages the atoms' charges, and gives any maximum of the density on a bond between two like atoms of a non-metal or metalloid to those atoms.", "Electrons between the atoms, as in an electride, count as an atom's unless the density has a maximum there.", "The values leave out spin–orbit coupling."], "structure": {"cell": {"a": 6.561, "b": 9.358, "c": 9.318}, "sites": [["Ta", "2a", 0, 0, 0], ["Ta", "2b", 0.5, 0, 0], ["Ta", "4e", 0.25, 0.25, 0], ["Ta", "4f", 0.25, 0.25, 0.5], ["Ta", "8n", 0, 0.2462, 0.2494], ["Ta", "8o", 0.257, 0, 0.2519], ["Nb", "2c", 0.5, 0, 0.5], ["Al", "2d", 0, 0, 0.5]], "relaxed_in": "r²SCAN", "starting_structure": "a calculated one from the Alexandria database"}, "values": {"mean_charges_e": {"Ta": 0.0, "Nb": 0.06, "Al": -0.06}, "charges_of_unlike_sites_e": {"Ta1": 0.08, "Ta2": -0.05, "Ta3": 0.02, "Ta4": -0.02, "Ta5": -0.01, "Ta6": 0.0}, "mean_basin_volumes_Å3": {"Ta": 18.1, "Nb": 17.0, "Al": 15.0}}, "ground_state": {"method": "r²SCAN", "program": "our DFT code", "energy_above_hull_meV_per_atom": 39, "magnetic_order": "none"}, "run_times": {"this_property": ["Our DFT code, r²SCAN single point with Bader charges (16 atoms, 800 k-points): 66 s on 16 vCPUs (AMD EPYC)."]}}